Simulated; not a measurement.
{"formula": "Sb2SeS2", "space_group": "Pnma", "property": "phonon spectrum", "method": {"name": "harmonic phonons by finite displacements in r²SCAN+rVV10", "program": "Our DFT code for the forces and phonopy 4.13 for the interpolation, with our own scripts for the force constants and sums", "known_error": "In our tests of r²SCAN, 11 of 136 crystals with a measured structure had an imaginary mode, and in 7 crystals whose lowest mode was at 20i to 73i cm⁻¹, VASP's lay within 9 cm⁻¹ of it."}, "notes": ["The force constants are from frozen waves at 8 distinct wavevectors, on a superlattice that is at least 10 Å across.", "The LO–TO splitting is from Born charges and ε∞ found by perturbation theory in our DFT code with r²SCAN.", "The zone's boundary is listed only where a wave doubles the cell.", "The dispersion's lines are in the reciprocal axes of the conventional cell, and run from Γ up to the wave that doubles the primitive cell. A point with * is interpolated, which is least sure for the lowest branches, and can make a real mode imaginary. At ζ = 0 the longitudinal modes have their shift for that direction.", "A negative frequency is an imaginary one.", "Wavevectors q are in the reciprocal axes of the conventional cell.", "The values leave out spin–orbit coupling.", "The remaining notes are on the crystal's structure and ground state.", "Without spin–orbit coupling, a narrow gap in r²SCAN+rVV10 of a compound of Sb, Te, Hg or Tl can be too wide as well as too narrow."], "caution": "Some of these results are doubtful; see the notes after them.", "values": {"has_imaginary_modes": true, "most_imaginary_frequency_cm-1": -111, "most_imaginary_at": "Γ", "highest_frequency_cm-1": 308, "optical_frequencies_at_gamma_cm-1": [-111, -107, -106, -99, -38, -9, 19, 30, 37, 44, 47, 48, 54, 62, 62, 63, 64, 68, 70, 77, 78, 83, 84, 89, 93, 97, 99, 100, 102, 104, 105, 106, 107, 109, 111, 117, 121, 154, 155, 157, 162, 185, 188, 192, 207, 214, 218, 220, 223, 225, 232, 273, 275, 285, 287, 293, 307], "frequencies_at_zone_boundary_cm-1": {"q = (0, 0, 1/2)": [-110, -110, -102, -102, -37, -37, 27, 27, 29, 29, 35, 35, 42, 42, 53, 53, 59, 59, 62, 62, 67, 67, 73, 73, 80, 80, 95, 95, 96, 96, 104, 104, 105, 105, 109, 109, 112, 112, 117, 117, 158, 158, 163, 163, 192, 192, 210, 210, 218, 218, 224, 224, 229, 229, 276, 276, 287, 287, 307, 307], "q = (1/2, 0, 0)": [-109, -109, -101, -101, -39, -39, 14, 14, 38, 38, 40, 40, 43, 43, 48, 48, 60, 60, 64, 64, 72, 72, 72, 72, 88, 88, 91, 91, 100, 100, 102, 102, 107, 107, 107, 107, 108, 108, 121, 121, 151, 151, 163, 163, 192, 192, 197, 197, 219, 219, 222, 222, 257, 257, 262, 262, 289, 289, 305, 305], "q = (1/2, 0, 1/2)": [-107, -107, -103, -103, -39, -39, -7, -7, 24, 24, 44, 44, 44, 44, 57, 57, 59, 59, 69, 69, 73, 73, 75, 75, 81, 81, 87, 87, 101, 101, 104, 104, 104, 104, 106, 106, 115, 115, 118, 118, 150, 150, 158, 158, 191, 191, 198, 198, 219, 219, 221, 221, 258, 258, 261, 261, 289, 289, 303, 303], "q = (0, 1/2, 1/2)": [31, 31, 34, 34, 53, 53, 58, 58, 59, 59, 64, 64, 67, 67, 70, 70, 87, 87, 90, 90, 99, 99, 107, 107, 116, 116, 119, 119, 131, 131, 132, 132, 164, 164, 175, 175, 187, 187, 190, 190, 214, 214, 220, 220, 220, 220, 229, 229, 233, 233, 234, 234, 245, 245, 274, 274, 285, 285, 296, 296], "q = (1/2, 1/2, 0)": [34, 34, 34, 34, 55, 55, 55, 55, 61, 61, 61, 61, 69, 69, 69, 69, 83, 83, 83, 83, 104, 104, 104, 104, 120, 120, 120, 120, 132, 132, 132, 132, 168, 168, 168, 168, 188, 188, 188, 188, 218, 218, 218, 218, 230, 230, 230, 230, 232, 232, 232, 232, 260, 260, 260, 260, 291, 291, 291, 291], "q = (1/2, 1/2, 1/2)": [34, 34, 34, 34, 50, 50, 50, 50, 64, 64, 64, 64, 68, 68, 68, 68, 82, 82, 82, 82, 108, 108, 108, 108, 120, 120, 120, 120, 130, 130, 130, 130, 166, 166, 166, 166, 188, 188, 188, 188, 218, 218, 218, 218, 229, 229, 229, 229, 232, 232, 232, 232, 260, 260, 260, 260, 290, 290, 290, 290], "q = (0, 1/2, 0)": [36, 36, 38, 38, 44, 44, 46, 46, 64, 64, 66, 66, 69, 69, 69, 69, 88, 88, 88, 88, 105, 105, 108, 108, 116, 116, 120, 120, 126, 126, 134, 134, 162, 162, 175, 175, 183, 183, 191, 191, 211, 211, 220, 220, 223, 223, 229, 229, 232, 232, 234, 234, 245, 245, 274, 274, 284, 284, 295, 295]}, "dispersion_cm-1": {"(ζ, 0, 0)": {"ζ = 0": [-111, -107, -106, -99, -38, -9, 0, 0, 0, 19, 30, 37, 44, 47, 49, 54, 62, 62, 63, 64, 68, 70, 77, 78, 84, 88, 89, 96, 97, 99, 100, 102, 104, 105, 106, 107, 109, 111, 117, 121, 155, 157, 162, 177, 185, 188, 192, 211, 217, 219, 220, 223, 225, 251, 273, 275, 285, 293, 303, 307], "ζ = 1/4*": [-110, -108, -104, -100, -39, -32, 16, 20, 22, 23, 32, 39, 43, 48, 50, 58, 61, 61, 63, 66, 67, 70, 75, 76, 80, 89, 92, 97, 98, 98, 101, 103, 103, 106, 107, 107, 109, 110, 119, 121, 153, 155, 161, 172, 187, 192, 193, 204, 218, 219, 220, 224, 239, 253, 269, 272, 286, 291, 304, 306], "ζ = 1/2": [-109, -109, -101, -101, -39, -39, 14, 14, 38, 38, 40, 40, 43, 43, 48, 48, 60, 60, 64, 64, 72, 72, 72, 72, 88, 88, 91, 91, 100, 100, 102, 102, 107, 107, 107, 107, 108, 108, 121, 121, 151, 151, 163, 163, 192, 192, 197, 197, 219, 219, 222, 222, 257, 257, 262, 262, 289, 289, 305, 305]}, "(0, ζ, 0)": {"ζ = 0": [-111, -107, -101, -99, -38, -9, 0, 0, 0, 19, 37, 44, 47, 49, 54, 61, 62, 62, 63, 64, 68, 77, 78, 83, 84, 89, 93, 97, 99, 100, 102, 104, 105, 106, 107, 109, 111, 117, 121, 154, 155, 157, 162, 185, 188, 192, 204, 207, 214, 217, 220, 223, 225, 232, 273, 275, 285, 287, 293, 307], "ζ = 1/4*": [22, 22, 32, 34, 36, 47, 48, 49, 50, 54, 57, 58, 63, 64, 65, 66, 71, 76, 79, 80, 81, 94, 97, 100, 101, 102, 105, 110, 111, 116, 118, 123, 153, 155, 159, 161, 163, 164, 165, 169, 171, 175, 186, 189, 191, 196, 209, 214, 215, 222, 223, 225, 229, 234, 272, 273, 284, 284, 293, 298], "ζ = 1/2": [36, 36, 38, 38, 44, 44, 46, 46, 64, 64, 66, 66, 69, 69, 69, 69, 88, 88, 88, 88, 105, 105, 108, 108, 116, 116, 120, 120, 126, 126, 134, 134, 162, 162, 175, 175, 183, 183, 191, 191, 211, 211, 220, 220, 223, 223, 229, 229, 232, 232, 234, 234, 245, 245, 274, 274, 284, 284, 295, 295]}, "(0, 0, ζ)": {"ζ = 0": [-111, -107, -106, -99, -38, -9, 0, 0, 0, 19, 30, 37, 44, 47, 49, 54, 62, 62, 63, 64, 68, 70, 77, 79, 83, 84, 89, 93, 97, 99, 100, 102, 104, 105, 106, 107, 111, 114, 117, 122, 154, 155, 162, 169, 188, 192, 207, 214, 217, 219, 223, 224, 225, 232, 273, 279, 285, 287, 306, 307], "ζ = 1/8*": [-111, -108, -106, -99, -38, -19, 8, 8, 11, 25, 31, 37, 42, 47, 50, 54, 61, 61, 63, 64, 69, 69, 76, 78, 81, 85, 88, 91, 99, 100, 100, 102, 104, 105, 106, 107, 111, 114, 117, 122, 155, 156, 162, 168, 188, 192, 207, 215, 216, 220, 222, 225, 225, 232, 273, 278, 285, 287, 306, 307], "ζ = 1/4*": [-111, -108, -105, -100, -39, -28, 15, 16, 22, 30, 32, 36, 38, 49, 53, 54, 57, 61, 63, 63, 67, 70, 74, 78, 78, 85, 88, 93, 99, 99, 101, 104, 104, 106, 106, 107, 113, 113, 116, 121, 156, 157, 162, 166, 190, 192, 208, 214, 215, 220, 222, 225, 226, 231, 274, 278, 286, 287, 307, 307], "ζ = 1/2": [-110, -110, -102, -102, -37, -37, 27, 27, 29, 29, 35, 35, 42, 42, 53, 53, 59, 59, 62, 62, 67, 67, 73, 73, 80, 80, 95, 95, 96, 96, 104, 104, 105, 105, 109, 109, 112, 112, 117, 117, 158, 158, 163, 163, 192, 192, 210, 210, 218, 218, 224, 224, 229, 229, 276, 276, 287, 287, 307, 307]}}, "density_of_states": {"bin_width_cm-1": 20, "percent_of_modes": [1, 6, 10, 12, 7, 13, 6, 4, 5, 6, 7, 7, 3, 3, 6, 1], "percent_imaginary": 3.4}, "mean_frequency_cm-1": null, "zero_point_energy_meV_per_atom": null, "vibrational_entropy_J_per_K_mol_atoms": null, "isochoric_heat_capacity_J_per_K_mol_atoms": null}, "structure": {"cell": {"a": 8.658, "b": 5.49, "c": 11.823}, "sites": [["Sb", "4c", 0.138, 0.25, 0.2345], ["Sb", "4c", 0.1504, 0.25, 0.9054], ["Se", "4c", 0.3411, 0.25, 0.0732], ["S", "4c", 0.3635, 0.25, 0.7662], ["S", "4c", 0.4018, 0.25, 0.3962]], "relaxed_in": "r²SCAN+rVV10", "starting_structure": "a calculated one from the Alexandria database"}, "ground_state": {"method": "r²SCAN+rVV10", "program": "our DFT code", "energy_above_hull_meV_per_atom": 89, "magnetic_order": "none"}, "notes_on_the_results": {"notes": ["There are imaginary modes at 4 of the 8 wavevectors that were calculated. The lowest calculated mode is 111i cm⁻¹ at Γ. It has 61% of its kinetic energy on S and 39% on Sb, and moves the atoms mostly along b. S moves furthest. So the crystal would distort at 0 K, unless zero-point motion prevents it. Heat can make such a structure stable, which harmonic phonons can't show.", "The optical frequencies at Γ are without the shift of the longitudinal modes, which takes none above the highest.", "The sums over the modes don't count as values, since they need every mode to be real. With every imaginary mode, which is 3.4% of all, taken as a real one of the same size, the sums over the zone give a mean frequency of 137 cm⁻¹, a zero-point energy of 25.5 meV per atom, and at 298 K an entropy of 40.9 and a heat capacity of 23.8 J/(K·mol of atoms).", "The remaining notes are on the crystal's structure and ground state.", "Another structure of this formula, one built by analogy with a form of Sb₂Te₂Se, in space group R-3m, whose strongest bonds, judged by their lengths, form layers, lies 13 meV per atom below the crystal."]}, "run_times": {"this_property": ["Our DFT code, r²SCAN+rVV10 single point, 83 runs: from 19 s (20 atoms, 96 k-points) to 2.5 min (40 atoms, 48 k-points) on 16 vCPUs, summing to 1.7 h.", "Our DFT code, r²SCAN DFPT permittivity and Born charges with their ground state (20 atoms, 80 k-points, 400-point k-mesh for the density and further k-points of its own for the field's response): 3.2 min on 16 vCPUs (AMD EPYC).", "phonopy, phonon spectrum and thermal properties from given force constants (20 atoms): 3 s on 4 vCPUs (AMD EPYC).", "phonopy, phonon density of states from given force constants (20 atoms): 3 s on 4 vCPUs (AMD EPYC).", "phonopy, phonon dispersion from given force constants (20 atoms): 2 s on 4 vCPUs (AMD EPYC).", "Together these used 28 vCPU-hours."]}}